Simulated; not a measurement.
{"material": "amorphous Sb₁₃Te₄₉S₃₈", "nominal_atomic_percent": {"S": 38.0, "Sb": 13.0, "Te": 49.0}, "how_its_cells_were_made": "A learned potential (a NEP) cooled 6 melts of about 100 atoms (starting temperature 1200 K) at 0.7 K/ps, under 0.3 GPa, and another, PET-MAD, annealed them. VASP, in r²SCAN+rVV10 without spin, then relaxed each glass's atoms and volume at 0 K. The melts were cooled under a load, which was chosen to bring six trial glasses near their measured densities. So fast a quench leaves more disorder than a real glass has, and the composition may really crystallise or unmix.", "cell": "Number 3 of 6. One cell's values scatter about the glass's.", "atoms_in_the_cell": {"S": 37, "Sb": 12, "Te": 48}, "structure": {"method": "A learned potential's quench, last relaxed in r²SCAN+rVV10 by our DFT code.", "cubic_cell_side_angstrom": 14.516, "positions_angstrom": {"S": [[6.28, 0.28, 1.91], [4.68, 11.47, 9.71], [7.42, 13.07, 8.23], [11.64, 13.75, 0.31], [0.21, 13.51, 1.89], [1.15, 8.4, 6.35], [12.11, 10.84, 2.56], [13.25, 5.35, 12.77], [1.1, 3.29, 8.62], [6.15, 11.88, 14.35], [0.21, 8.78, 12.69], [3.22, 2.01, 13.25], [7.48, 8.38, 0.24], [13.23, 11.41, 11.26], [1.02, 6.7, 9.87], [3.95, 8.22, 8.62], [7.45, 9.54, 8.44], [8.74, 4.47, 9.84], [7.96, 4.32, 6.1], [10.6, 7.39, 1.96], [1.5, 14.36, 10.88], [1.75, 1.14, 4.48], [5.67, 8.62, 11.8], [0.98, 4.25, 3.25], [3.97, 13.36, 6.32], [9.72, 7.13, 7.75], [9.48, 13.83, 3.0], [9.33, 10.94, 0.96], [4.76, 5.83, 13.8], [11.74, 10.18, 10.39], [4.51, 3.48, 1.6], [9.0, 8.27, 11.18], [14.49, 14.4, 9.5], [12.33, 5.01, 9.46], [0.37, 10.26, 11.21], [2.41, 5.21, 6.53], [8.08, 5.03, 0.13]], "Sb": [[9.61, 7.3, 14.16], [13.45, 7.14, 11.08], [10.04, 4.69, 7.68], [7.85, 6.95, 9.35], [0.51, 3.75, 6.17], [7.39, 10.14, 10.89], [3.62, 9.41, 10.74], [6.44, 6.42, 1.26], [9.21, 13.43, 0.63], [3.01, 13.6, 4.06], [5.11, 10.15, 7.67], [12.02, 13.57, 2.74]], "Te": [[4.52, 13.36, 13.36], [9.22, 2.1, 13.5], [4.14, 4.55, 10.35], [2.42, 11.69, 0.43], [10.23, 11.81, 9.46], [6.87, 1.62, 3.77], [8.64, 14.24, 6.5], [7.24, 11.26, 3.8], [10.55, 1.31, 11.22], [9.31, 13.26, 11.63], [4.61, 10.37, 3.65], [11.08, 4.65, 11.46], [1.61, 10.66, 6.87], [13.68, 2.21, 9.56], [0.79, 1.34, 2.13], [8.46, 9.18, 5.12], [13.2, 9.92, 0.63], [5.42, 1.95, 8.01], [4.81, 3.73, 3.96], [6.79, 0.35, 9.82], [12.62, 2.1, 3.62], [2.88, 6.08, 4.25], [9.01, 3.33, 2.54], [3.02, 0.67, 7.64], [0.51, 13.79, 13.02], [5.98, 5.39, 6.99], [1.59, 9.64, 2.4], [5.3, 7.47, 5.25], [4.72, 10.1, 0.78], [11.93, 3.92, 1.67], [0.69, 11.97, 4.52], [6.59, 2.21, 12.69], [10.92, 11.45, 5.87], [2.59, 6.48, 11.72], [2.38, 7.21, 1.09], [10.62, 10.15, 13.67], [6.29, 5.01, 12.16], [13.82, 1.66, 13.84], [1.34, 3.51, 13.19], [3.95, 1.09, 1.0], [8.93, 6.76, 3.53], [10.96, 0.63, 7.82], [12.81, 13.62, 6.29], [12.51, 9.5, 4.79], [12.85, 5.73, 5.77], [14.45, 5.87, 1.81], [13.4, 7.95, 7.27], [10.1, 2.39, 4.92]]}}, "density": {"method": "The volume that VASP's r²SCAN+rVV10 gave after the learned potential's quench.", "known_error": "It was about 4% under the measured density in 32 chalcogenide glasses and films.", "g_per_cm3": 4.76}, "thermal_conductivity": {"method": "Calculated by the harmonic theory of Allen and Feldman, in r²SCAN+rVV10 without spin, by our plane-wave PAW DFT code. That relaxed the cell's atoms again at its volume, to 0.003 eV/Å, and found its force constants by perturbation theory, at 300 eV and Γ. They were interpolated to 4×4×4 wavevectors. The long-ranged forces of the Born charges are left out in this cell, where the filled and empty levels at that k-point, which may be a defect's, lie within 0.5 eV, and the levels there are smeared by 0.05 eV. A mode's diffusivity sums its couplings to the others by the heat flux, and we gave that sum's delta function a Gaussian's standard deviation of 0.36 meV, which is four spacings of the lower half of the modes. The modes have Bose–Einstein statistics, and the structure is frozen at every temperature. Anharmonicity, the long free paths of sound waves, any electrons' heat and a film's interfaces are left out.", "known_error": "It usually reads low, and it failed its check on changes. For about 35 chalcogenide glasses and films at room temperature, it gave a median of about 0.75 of the measured value, and 0.6 to 1.15 for eight in ten. Most bulk selenides read about 0.7, as did Ge₂Sb₂Te₅, the best-measured film, while one laboratory's films and two Te-rich glasses mostly read high. It followed the changes among bulk Ge–Ga–Se glasses, but among like tellurides it did worse than assuming none. Other temperatures are unchecked, and many such glasses soften or crystallise below 600 K.", "at_300_k_w_per_m_k": 0.144, "along_x_y_and_z_at_300_k_w_per_m_k": [0.153, 0.15, 0.13], "by_temperature_w_per_m_k": {"100 K": 0.134, "150 K": 0.14, "200 K": 0.142, "250 K": 0.144, "300 K": 0.144, "400 K": 0.145, "500 K": 0.145, "600 K": 0.146}}, "run_times": ["r²SCAN+rVV10 relaxation, perturbation theory and Allen–Feldman sums in our DFT code (97 atoms): 772 s on 16 vCPUs (AMD EPYC)."]}